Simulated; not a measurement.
{"formula": "Fe2Pd5Au5", "space_group": "C2/m", "property": "altermagnetism and spin splitting", "method": {"name": "r²SCAN", "program": "dft", "known_error": "Its classing of a given order agreed with a second analysis for all 137 antiferromagnets in our tests, so it is as sure as the calculated order and structure."}, "notes": ["In the calculated order, spins are opposed in all of the Fe–Fe pairs at 3.93 Å and in none at 3.95 Å. The real crystal's pattern can be another.", "The values leave out spin–orbit coupling.", "The remaining notes are on the crystal's structure and ground state.", "r²SCAN puts the magnetic metals Cr, Fe and Co too low in energy beside many of their compounds, so one that has been made can seem unstable, most of all where that element is among its competing phases.", "r²SCAN can give a metal moments that are too large, or that the real one lacks, and can choose the wrong order."], "values": {"is_altermagnet": false, "largest_spin_moment_within_a_sphere_μB": 3.55}, "structure": {"cell": {"a": 11.863, "b": 3.95, "c": 8.915, "beta": 116.04}, "sites": [["Fe", "4i", 0.0868, 0, 0.745], ["Pd", "2a", 0, 0, 0], ["Pd", "4i", 0.1631, 0, 0.4987], ["Pd", "4i", 0.2585, 0, 0.2531], ["Au", "2d", 0, 0.5, 0.5], ["Au", "4i", 0.3337, 0, 0.0001], ["Au", "4i", 0.4173, 0, 0.7475]], "relaxed_in": "r²SCAN", "starting_structure": "a calculated one from the Alexandria database"}, "ground_state": {"method": "r²SCAN", "program": "dft", "energy_above_hull_meV_per_atom": 44, "magnetic_order": "antiferromagnetic"}, "notes_on_the_results": {"notes": ["It isn't an altermagnet, since a translation takes one spin's atoms to the other's, which makes the two spins' bands the same at every k-point. None of the orders that were searched is one."]}}